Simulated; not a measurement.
{"formula": "Sr2AuAs", "space_group": "Fm-3m", "property": "Seebeck coefficient against doping and temperature", "of": {"carriers": "electrons"}, "method": {"name": "Boltzmann equation at a constant relaxation time, on r²SCAN's bands with spin–orbit coupling and without rVV10", "program": "The DFT code and BoltzTraP2 26.3.1", "known_error": "In our tests on 18 doped crystals with gaps under 1 eV in r²SCAN, it missed 76 measured coefficients by 24 μV/K in the median, and nine in ten by under 100."}, "notes": ["BoltzTraP2 interpolated the bands from 350 k-points that symmetry leaves distinct, and misses further points near the edges by about 1 meV.", "Each mass is that of one parabolic band with as many electrons and the same conductivity or Seebeck coefficient. Those are of the electrons alone, and count the undoped crystal's own among them.", "While one sign of carrier conducts, the coefficient depends on how the relaxation time changes with energy, and not on its length. The second set of values has scattering in proportion to the density of states, which in doped crystals missed measurements by more, nearly always falling short, and sometimes had the wrong sign.", "The highest power factor is sought among the dopings of 10¹⁷ to 10²¹ per cm³ that give the coefficient the carriers' own sign, and leave the Fermi level within 0.5 eV of the gap.", "Doping only moves the Fermi level in the static crystal's bands, which is crude at 10²¹ per cm³. Phonon drag and polarons are left out, and whether the crystal can be so doped or so heated isn't calculated."], "caution": "Some of these results are doubtful; see the notes after them.", "structure": {"cell": {"a": 7.561}, "sites": [["Sr", "8c", 0.25, 0.25, 0.25], ["Au", "4a", 0, 0, 0], ["As", "4b", 0.5, 0.5, 0.5]], "relaxed_in": "r²SCAN+rVV10", "starting_structure": "a calculated one from the Materials Project"}, "values": {"net_doping_per_cm3": [1e+18, 1e+19, 1e+20, 1e+21], "seebeck_coefficient_microvolt_per_K": {"300 K": [-510, -315, -142, -50], "600 K": [-600, -421, -233, -92], "900 K": [-169, -432, -292, -126]}, "seebeck_coefficient_with_scattering_by_density_of_states_microvolt_per_K": {"300 K": [-448, -254, -85, 4], "600 K": [-515, -343, -156, -21], "900 K": [-54, -337, -210, -55]}, "conductivity_over_relaxation_time_1e18_per_ohm_m_s": {"300 K": [0.17, 1.7, 16, 110], "600 K": [0.15, 1.4, 14, 100], "900 K": [0.54, 1.3, 12, 90]}, "undoped_seebeck_coefficient_microvolt_per_K": {"600 K": -112, "900 K": -69}, "undoped_seebeck_coefficient_with_scattering_by_density_of_states_microvolt_per_K": {"600 K": 50, "900 K": 32}, "undoped_conductivity_over_relaxation_time_1e18_per_ohm_m_s": {"600 K": 0.032, "900 K": 0.52}, "undoped_carriers_of_each_sign_per_cm3": {"600 K": 1.2e+17, "900 K": 2.4e+18}, "fermi_level_above_the_conduction_band_bottom_eV": {"300 K": [-0.09, -0.03, 0.06, 0.23], "600 K": [-0.24, -0.12, 0.01, 0.21], "900 K": [-0.34, -0.24, -0.06, 0.18]}, "conductivity_mass_in_electron_masses": {"300 K": [0.16, 0.17, 0.17, 0.25], "600 K": [0.19, 0.19, 0.2, 0.28], "900 K": [0.24, 0.24, 0.24, 0.31]}, "seebeck_mass_in_electron_masses": {"300 K": [1.1, 1.1, 1.2, 1.7], "600 K": [1.3, 1.3, 1.4, 1.6], "900 K": [1.5, 1.5, 1.5, 1.6]}, "highest_power_factor_over_relaxation_time_1e10_W_per_m_K2_s": {"300 K": 33, "600 K": 96, "900 K": 150}, "doping_at_that_power_factor_per_cm3": {"300 K": 2e+20, "600 K": 4e+20, "900 K": 6e+20}, "seebeck_coefficient_at_that_power_factor_microvolt_per_K": {"300 K": -108, "600 K": -133, "900 K": -158}, "gap_of_these_bands_eV": 0.68}, "ground_state": {"method": "r²SCAN+rVV10", "program": "dft", "energy_above_hull_meV_per_atom": 37, "magnetic_order": "none"}, "notes_on_the_results": {"notes": ["The undoped crystal's own electrons and holes change the coefficient by 10 μV/K or more up to 10¹⁸ per cm³ at 600 K and up to 10¹⁹ at 900 K, and the second set's often at heavier doping and lower temperature too. Those values hang on the gap, and on giving electrons and holes the same relaxation time. r²SCAN usually makes a gap too narrow. HSE06 gives these bands a gap of 0.72 eV.", "The bands have a gap of 0.68 eV, against a gap of 0.74 eV without spin–orbit coupling.", "Within 0.3 eV of their bottom, the conduction bands have minima at a point near k = (0.43, 0.01, 0.01) (6 valleys) and at L (4 valleys, 0.09 eV higher). Here k is in the reciprocal axes of the conventional cell. Valleys with a barrier of under 15 meV between them count as one.", "The undoped values hang on the gap, and the coefficient above all on the assumption that electrons and holes have the same relaxation time. At 600 and 900 K the two sets disagree even in its sign, so the bands alone don't settle it. At 300 K the gap is too wide for the sums to give them.", "The remaining notes are on the crystal's structure and ground state.", "At its size, the gap in r²SCAN+rVV10 is typically 20 to 40% too narrow, by our tests, and can be under half the real one."]}, "run_times": {"this_property": ["r²SCAN single point, 2 runs (4 atoms): 5 s (7×7×7 k-mesh) and 7 s (5×5×5 k-mesh) on 4 vCPUs (AMD EPYC).", "r²SCAN single point with band energies, 4 runs (4 atoms, 6×6×6 k-mesh): from 7 s (bands at 26 k-points) to 9 s (bands at 47 k-points) on 4 vCPUs (AMD EPYC), summing to 32 s.", "r²SCAN+SOC single point with band energies (4 atoms, 6×6×6 k-mesh, bands at 20 k-points): 16 s on 4 vCPUs (Intel Xeon).", "r²SCAN+SOC single point with band energies, 3 runs (4 atoms, 6×6×6 k-mesh): from 8 s (bands at 156 k-points) to 11 s (bands at 123 k-points) on 16 vCPUs, summing to 29 s.", "BoltzTraP2, band interpolation and Boltzmann transport (4 atoms, 6 bands, 350 irreducible k-points): 15 s on 4 vCPUs (AMD EPYC).", "BoltzTraP2, band interpolation and search for valleys (4 atoms, 6 bands, 350 irreducible k-points): 13 s on 4 vCPUs (AMD EPYC).", "Together these used 14 vCPU-minutes."]}}